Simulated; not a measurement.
{"formula": "HfTi2O", "space_group": "Cmmm", "property": "relaxed structure and formation energy", "method": {"name": "r²SCAN", "program": "dft", "known_error": "On compounds other than oxides and halides in our tests, it missed measured formation enthalpies by 0.06 eV per atom and volumes by 1.6% on average. Its competing phases and elements may have used one too. Put on one zero, their energies agreed within 0.13 meV per atom in nine of ten, but about one magnetic run in fifty ended in another state."}, "notes": ["A learned potential took the relaxation's first steps, and DFT finished it. No distortion of lower symmetry was looked for, except any that an order of spins or orbitals brings, so the crystal may be unstable against one.", "The values with spin–orbit coupling rest on a further run, with no atom moved. All the others leave it out.", "The hull is built from a list of measured and predicted phases of these elements, in the same method. Most of those were relaxed by a learned potential and then loosely by DFT, which in a few left the potential's cell as it was.", "In our tests the cohesive energies of 22 transition metals missed by 0.4 eV per atom on average, and a compound carries its elements' errors in proportion.", "The states at the Fermi level are averaged over about 0.1 eV.", "The formation energy is relative to hcp Hf, ω-Ti (lower in r²SCAN than its usual form) and O₂ molecules.", "Our list of phases has no other structure of this formula, so none was compared."], "structure": {"cell": {"a": 4.628, "b": 8.333, "c": 3.007}, "sites": [["Hf", "2a", 0, 0, 0], ["Ti", "4j", 0, 0.3275, 0.5], ["O", "2b", 0.5, 0, 0]], "relaxed_in": "r²SCAN", "before_relaxation": {"source": "a calculated one, made by putting other elements into a structure from the Materials Project or the Crystallography Open Database and relaxing it with the learned potential PET-OMat", "space_group": "Cmmm", "cell": {"a": 4.652, "b": 8.336, "c": 3.029}, "sites": [["Hf", "2a", 0, 0, 0], ["Ti", "4j", 0, 0.3274, 0.5], ["O", "2b", 0.5, 0, 0]]}}, "values": {"formation_energy_eV_per_atom": -1.554, "energy_above_hull_meV_per_atom": 0, "cohesive_energy_eV_per_atom": 6.2, "band_gap_eV": 0.0, "states_at_fermi_level_per_eV_per_atom": 0.48, "unenhanced_sommerfeld_coefficient_mJ_per_K2_per_mol_of_atoms": 1.14, "density_g_per_cm3": 8.31, "volume_Å3_per_atom": 14.5, "magnetic_order": "none", "formation_energy_with_spin_orbit_eV_per_atom": -1.554, "band_gap_with_spin_orbit_eV": 0.0, "states_at_fermi_level_with_spin_orbit_per_eV_per_atom": 0.48, "dimensions_of_bonding": 3, "is_polar": false, "nearest_neighbours_Å": {"Ti–O": 2.08, "Hf–O": 2.31}, "neighbours": {"Hf": "2 O at 2.31 Å (180° apart), 2 Hf at 3.01 Å and 12 Ti (8 at 3.11 and 4 at 3.12 Å)", "Ti": "2 O at 2.08 Å (93° apart), 5 Ti (2 at 2.65, 1 at 2.88 and 2 at 3.01 Å) and 6 Hf (4 at 3.11 and 2 at 3.12 Å)", "O": "4 Ti at 2.08 Å and 2 Hf at 2.31 Å [OTi₄Hf₂ octahedron]"}, "lowest_mixture_of_other_formulas": [{"formula": "Ti3O", "space_group": "Cmmm", "share_of_atoms": 0.667, "formation_energy_eV_per_atom": -1.531, "structure_is_from": "our own calculations"}, {"formula": "Hf6O", "space_group": "P-31c", "share_of_atoms": 0.265, "formation_energy_eV_per_atom": -0.865, "structure_is_by_analogy": true}, {"formula": "HfO2", "space_group": "P2_1/c", "share_of_atoms": 0.068, "formation_energy_eV_per_atom": -3.802, "structure_is_from": "the Materials Project"}], "energy_above_that_mixture_meV_per_atom": -45}, "notes_on_the_results": {"notes": ["The Ti₃O in the mixture lies 6 meV per atom below a measured form, which is in space group P-31c (COD 1529954).", "The relaxed crystal is itself among the listed phases, one built by analogy with a form of ZrTi₂O.", "No lower state came from starting with parallel spins."]}, "run_times": {"relaxation_and_ground_state": ["r²SCAN single point, 4 runs (4 atoms): from 3 s (150 k-points, spin-polarised) to 11 s (540 k-points, spin-polarised, light settings) on 4 vCPUs, summing to 31 s.", "r²SCAN relaxation, 2 runs (4 atoms): 19 s (648 k-points, 6 steps) and 35 s (3,672 k-points, 5 steps) on 4 vCPUs (Intel Xeon).", "r²SCAN single point with band energies (4 atoms, 864 k-points, bands at 580 k-points): 8 s on 4 vCPUs (AMD EPYC 9R45).", "r²SCAN single point with density of states (4 atoms, 2,793 k-points): 22 s on 4 vCPUs (Intel Xeon Platinum 8259CL).", "r²SCAN+SOC single point with density of states (4 atoms, 2,793 k-points): 59 s on 4 vCPUs (Intel Xeon 6975P-C).", "Together these used 12 vCPU-minutes."]}}